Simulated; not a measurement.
{"formula": "Rb2CaSn2S4", "space_group": "C2/m", "property": "effective masses", "method": {"name": "r²SCAN+rVV10 without spin–orbit coupling or phonons, as the bare bands' conductivity masses, averaged over each edge's carriers at 300 K", "program": "The DFT code and BoltzTraP2 26.3.1", "known_error": "In our tests against HSE06 with spin–orbit coupling, r²SCAN's mean masses were 8% off for the electrons of 12 semiconductors and 13% off for the holes of nine, which were mostly too light."}, "notes": ["A carrier's mass is the harmonic mean over directions.", "The distance to the next band is the least at one k-point, among the states within 0.1 eV of the edge.", "Spin–orbit coupling on its heavy atoms can change the masses markedly.", "Coordinates of k are in the reciprocal axes of the conventional cell.", "The remaining notes are on the crystal's structure and ground state.", "The gap in r²SCAN+rVV10 is typically 20 to 30% too narrow, by our tests."], "structure": {"cell": {"a": 17.164, "b": 4.036, "c": 8.418, "beta": 118.05}, "sites": [["Rb", "4i", 0.1137, 0, 0.5399], ["Ca", "2a", 0, 0, 0], ["Sn", "4i", 0.3066, 0, 0.9453], ["S", "4i", 0.1814, 0, 0.2433], ["S", "4i", 0.4603, 0, 0.1979]], "relaxed_in": "r²SCAN+rVV10", "starting_structure": "a calculated one from the Alexandria database"}, "values": {"electron_mass_mₑ": 0.43, "electron_masses_by_direction_mₑ": {"along b": 0.19, "at 6° from the normal to the ab plane": 0.89, "at 6° from a": 1.8}, "electron_density_of_states_mass_mₑ": 0.91, "effective_density_of_conduction_states_at_300_K_per_cm3": 2.2e+19, "conduction_bottom_at": "near k = (0.39, 0, −0.09)", "distance_to_the_next_conduction_band_eV": 0.58, "hole_mass_mₑ": 0.7, "hole_masses_by_direction_mₑ": {"along b": 0.31, "at 2° from a": 1.0, "at 2° from the normal to the ab plane": 17}, "hole_density_of_states_mass_mₑ": 3.3, "effective_density_of_valence_states_at_300_K_per_cm3": 1.5e+20, "valence_top_at": "near k = (0.13, 0.1, 0.12)", "distance_to_the_next_valence_band_eV": 1.54}, "ground_state": {"method": "r²SCAN+rVV10", "program": "dft", "energy_above_hull_meV_per_atom": 33, "magnetic_order": "none"}, "run_times": {"this_property": ["r²SCAN+rVV10 single point with band energies, 6 runs (9 atoms, 40 k-points): from 4 s (bands at 58 k-points) to 19 s (bands at 320 k-points) on 16 vCPUs, summing to 53 s.", "r²SCAN+rVV10 single point with band energies (9 atoms, 40 k-points, bands at 2 k-points): 7 s on 4 vCPUs (Intel Xeon).", "BoltzTraP2, band interpolation and Boltzmann transport (9 atoms, 3 bands, 615 irreducible k-points): 27 s on 4 vCPUs (AMD EPYC).", "Together these used 16 vCPU-minutes."]}}